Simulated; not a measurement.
{"formula": "Ba2RhCu2", "space_group": "R-3m", "property": "orbital make-up of the electronic states", "method": {"name": "r²SCAN+rVV10, with Löwdin's projections of the states", "program": "our DFT code", "known_error": "In our tests on 61 crystals, our DFT code and VASP agreed within 0.05 eV on a centre and 1 point on a share nine times in ten, but another choice of orbitals often changes a share by 10 to 60% of itself, and typically moves a centre by 0.1 eV, or by 0.3 for an early metal's d and 0.7 for a metal's p."}, "notes": ["Our DFT code projects the states on free atoms' orbitals, made orthogonal by Löwdin's method, and our own script averages over energy, so counts and shares are approximate.", "A shell's centre is the mean energy of the middle 80% of its filled states, over all its element's atoms, and its marks are the means around their 10% and 90% points. Its count includes its share of the bonds, so a formally empty shell has one too.", "Energies are from the Fermi level, and states are counted down to −12 eV, or −17 for Ba 5p. A shell may have gaps between its marks, so its centre is a mean and needn't be a level. Weight in a distant band can pull a mark far out, and the centre too.", "Densities of states are of both spins, and are converged to about 5%, except beside narrow peaks and in dips. Those at the Fermi level are averaged over about 0.1 eV, so beside a steep edge they take in its tail.", "The rest of the states lies in shells that aren't named, such as most elements' outer s, or in no orbital, as between the atoms. Most metals' empty p shells aren't projected on, so their neighbours' counts and shares take in part of that weight.", "The empty d shell of Ba is projected on for the shares, and not for the counts.", "The d shell of Ba is wide enough to take in part of the neighbours' states, so its weight at the Fermi level can be too high.", "These states are calculated without spin–orbit coupling, which would split Ba 5p."], "structure": {"cell": {"a": 4.314, "c": 27.882}, "sites": [["Ba", "6c", 0, 0, 0.424], ["Rh", "3a", 0, 0, 0], ["Cu", "6c", 0, 0, 0.3197]], "relaxed_in": "r²SCAN+rVV10", "starting_structure": "a calculated one from the Alexandria database"}, "values": {"filled_shells": {"Ba 5p": {"electrons_per_atom": 6.0, "centre_eV": -14.4, "lower_mark_eV": -14.6, "upper_mark_eV": -14.2}, "Rh 4d": {"electrons_per_atom": 8.8, "centre_eV": -2.11, "lower_mark_eV": -4.3, "upper_mark_eV": -0.8}, "Cu 3d": {"electrons_per_atom": 9.8, "centre_eV": -3.19, "lower_mark_eV": -4.2, "upper_mark_eV": -1.9}}, "states_at_the_fermi_level_per_eV_per_atom": 0.72, "mean_states_per_eV_per_atom_in_ranges_from_the_fermi_level": {"−1.5 to 0 eV": 0.82, "−0.3 to 0 eV": 0.53, "0 to 0.3 eV": 0.85, "0 to 1.5 eV": 0.97}, "shares_at_the_fermi_level_percent": {"Ba 5d": 52, "Rh 4d": 14, "Cu 3d": 7, "the rest": 27}, "states_at_the_fermi_level_per_eV_per_atom_of_its_element": {"Ba 5d": 0.94, "Rh 4d": 0.5, "Cu 3d": 0.13}}, "ground_state": {"method": "r²SCAN+rVV10", "program": "our DFT code", "energy_above_hull_meV_per_atom": 64, "magnetic_order": "none"}, "notes_on_the_results": {"notes": ["Within 1.5 eV of the Fermi level the density of states, per eV and atom and averaged over about 0.1 eV, is highest (2.21) at −1.20 eV. It stays above half of that from −1.33 to −1.07 eV. Within 1.5 eV of the Fermi level it is lowest (0.39) at −0.25 eV."]}, "run_times": {"this_property": ["Our DFT code, r²SCAN+rVV10 single point with density of states, 2 runs (5 atoms, 10×10×10 k-mesh, 18×18×18 k-mesh for the density of states): 17 to 25 s each on 16 vCPUs (AMD EPYC).", "Of these, the runs added for the analysis of the shells (methods run: r²SCAN+rVV10) used 6.7 vCPU-minutes.", "Of these, the runs added for the analysis of the Fermi level (methods run: r²SCAN+rVV10) used 4.5 vCPU-minutes.", "A calculation may also rest on runs that weren't added for it."]}}